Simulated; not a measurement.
{"formula": "Cd3In2S6", "space_group": "R3", "property": "electric field gradients and quadrupole couplings", "method": {"name": "r²SCAN+rVV10", "program": "dft", "known_error": "In our tests on 74 crystals, 83 quadrupole couplings of various elements lay typically 10% from the measured ones, and within 25% four times in five, though small ones can be far off."}, "notes": ["The gradients are for atoms at rest. Vzz is the tensor's principal value of largest size. A coupling is the size of eQVzz/h, for the isotope's tabulated quadrupole moment Q (Stone, IAEA, INDC(NDS)-0833, 2021). A site's number counts its element's sites in the structure's order.", "Spin–orbit coupling is left out, which can move the gradients at and beside In. In our tests it moved some heavy elements' by next to nothing, and Bi's in Bi₂Se₃ by over half.", "The remaining notes are on the crystal's structure and ground state.", "The gap in r²SCAN+rVV10 is typically 20 to 30% too narrow, by our tests."], "values": {"sites": {"Cd": {"Vzz_1e21_V_per_m2": -7.9, "asymmetry": 0.31}, "In1": {"Vzz_1e21_V_per_m2": 1.66, "asymmetry": 0.0, "Vzz_axis": "along c (towards a neighbouring S)", "isotope": "115In", "quadrupole_coupling_size_MHz": 30.9, "highest_NQR_line_MHz": 5.16}, "In2": {"Vzz_1e21_V_per_m2": 1.18, "asymmetry": 0.0, "Vzz_axis": "along c (towards a neighbouring S)", "isotope": "115In", "quadrupole_coupling_size_MHz": 21.9, "highest_NQR_line_MHz": 3.66}, "S1": {"Vzz_1e21_V_per_m2": 4.87, "asymmetry": 0.0, "isotope": "33S", "quadrupole_coupling_size_MHz": 8.18, "highest_NQR_line_MHz": 4.09}, "S2": {"Vzz_1e21_V_per_m2": 4.95, "asymmetry": 0.0, "isotope": "33S", "quadrupole_coupling_size_MHz": 8.31, "highest_NQR_line_MHz": 4.15}, "S3": {"Vzz_1e21_V_per_m2": -2.85, "asymmetry": 0.0, "isotope": "33S", "quadrupole_coupling_size_MHz": 4.79, "highest_NQR_line_MHz": 2.39}, "S4": {"Vzz_1e21_V_per_m2": -8.59, "asymmetry": 0.62, "isotope": "33S", "quadrupole_coupling_size_MHz": 14.4, "highest_NQR_line_MHz": 7.66}}}, "structure": {"cell": {"a": 7.047, "c": 19.707}, "sites": [["Cd", "9b", 0.001, 0.3098, 0], ["In", "3a", 0, 0, 0.1669], ["In", "3a", 0, 0, 0.4999], ["S", "3a", 0, 0, 0.2929], ["S", "3a", 0, 0, 0.6261], ["S", "3a", 0, 0, 0.9428], ["S", "9b", -0.0047, 0.3329, 0.1288]], "relaxed_in": "r²SCAN+rVV10", "starting_structure": "a calculated one, made by putting other elements into a structure from the Materials Project or the Crystallography Open Database and relaxing it with the learned potential PET-OMat"}, "ground_state": {"method": "r²SCAN+rVV10", "program": "dft", "energy_above_hull_meV_per_atom": 60, "magnetic_order": "none"}, "notes_on_the_results": {"notes": ["By Löwdin's projections, In1's p orbital along the axis of Vzz holds 0.53 electrons, and the two across it 0.51 each on average; In2's p orbital along the axis of Vzz holds 0.52 electrons, and the two across it 0.50 each on average. These counts move charge from anions to cations, so they compare only between sites with like neighbours, and to about 0.03 electron. In our tests an imbalance of under 0.2 electron followed the gradient poorly."]}, "run_times": {"this_property": ["r²SCAN+rVV10 single point with electric field gradients (11 atoms, 162 k-points): 70 s on 4 vCPUs (Intel Xeon).", "r²SCAN+rVV10 single point (11 atoms, 162 k-points): 65 s on 4 vCPUs (Intel Xeon).", "Together these used 9.0 vCPU-minutes."]}}